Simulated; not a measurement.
{"formula": "CuInAt4", "space_group": "I-4", "property": "spin–orbit splittings at the band edges", "method": {"name": "r²SCAN with spin–orbit coupling", "program": "dft", "known_error": "In our tests on 11 semiconductors with no atom heavier than tellurium, r²SCAN's split-off energies were typically 5% under the measured ones (in Carrier and Wei, arXiv:cond-mat/0403409), while its gaps are usually too narrow, and its spin splittings have had only one test against measurement (Sakano et al., arXiv:1205.3005)."}, "notes": ["The bands, and so the gap, were made self-consistent with spin–orbit coupling, with no atom moved.", "Coordinates of k are in the reciprocal axes of the conventional cell.", "The remaining notes are on the crystal's structure and ground state.", "Nearly all the compounds of At from which the hull is built are copies of like elements' compounds, so a missing competing phase is likelier than usual.", "Spin–orbit coupling, left out unless a result names it, is strong in At. In our r²SCAN tests it raised four astatides' formation energies by 0.2 eV per At atom, lowered KAtF₄'s by as much, and narrowed the astatides' gaps by up to 0.9 eV.", "The ground state's two gaps alone don't show whether spin–orbit coupling has inverted the bands.", "With spin–orbit coupling a gap in r²SCAN+rVV10 is usually too narrow, unless the bands are inverted, so it needn't be nearer the real one than the gap without."], "caution": "Some of these results are doubtful; see the notes after them.", "values": {"r²SCAN_gap_without_the_coupling_eV": 0.99, "r²SCAN_gap_with_the_coupling_eV": 0.4, "valence_top_at": "near k = (0.01, 0.01, 0)", "conduction_bottom_at": "near k = (0.02, 0, 0)", "valence_spin_splitting_meV": 3, "valence_spin_splitting_coefficient_α_eV_Å": 0.2, "conduction_spin_splitting_meV": 50, "conduction_spin_splitting_coefficient_α_eV_Å": 1.4}, "structure": {"cell": {"a": 6.282, "c": 12.231}, "sites": [["Cu", "2a", 0, 0, 0], ["In", "2c", 0, 0.5, 0.25], ["At", "8g", 0.2407, 0.2689, 0.8825]], "relaxed_in": "r²SCAN+rVV10", "starting_structure": "a guess, made by putting other elements into another crystal's structure, with its cell estimated from like compounds, by learned potentials and a fit to DFT's volumes"}, "ground_state": {"method": "r²SCAN+rVV10", "program": "dft", "energy_above_hull_meV_per_atom": 0, "magnetic_order": "none"}, "notes_on_the_results": {"notes": ["In so narrow a gap the coupling may have inverted the bands, which this calculation doesn't check.", "r²SCAN's gap with the coupling, 0.40 eV, is well under HSE06's with spin–orbit coupling, 0.78, which can make the spin splittings many times too large.", "Without the coupling, the valence edge at Γ has three levels within 53 meV. With it, the second pair of levels there lies 65 meV lower than the first, and the third 1.35 eV lower. The closest fit to one threefold level has a split-off energy of 1.32 eV. That doesn't count as a value, since without the coupling another level lies 1.04 eV lower, and the coupling here may be strong enough to mingle the two.", "Without the coupling, the conduction edge isn't a threefold level that lies clear of the other bands, so it gets no split-off energy.", "Spins at the valence edge: the band's two branches lie 2.9 meV apart. The edge lies 0.007 Å⁻¹ from Γ, where time reversal makes them meet, and under 1 meV higher than the band there. Near Γ they part by 2αk, with a linear coefficient α of 0.20 eV Å across [0 0 1] and next to nothing along it. The spins turn the opposite way to k as k goes round the point, in Dresselhaus's pattern. Their component along any one axis makes up at most 50% of their squared length, with each direction of k weighted by its splitting squared. Rashba's pattern makes up 0% of the spins' squared length, with the same weights.", "Spins at the conduction edge: the band's two branches lie 50 meV apart. The edge lies 0.018 Å⁻¹ from Γ, where time reversal makes them meet, and 13 meV lower than the band there. Near Γ they part by 2αk, with a linear coefficient α of 1.40 eV Å across [0 0 1] and next to nothing along it. The spins turn the opposite way to k as k goes round the point, in Dresselhaus's pattern. Their component along any one axis makes up at most 50% of their squared length, with each direction of k weighted by its splitting squared. Rashba's pattern makes up 0% of the spins' squared length, with the same weights.", "The remaining notes are on the crystal's structure and ground state.", "At its size, the gap in r²SCAN+rVV10 is typically 20 to 40% too narrow, by our tests, and can be under half the real one."]}, "run_times": {"this_property": ["r²SCAN single point, 2 runs (6 atoms): 15 s (36 k-points) and 34 s (144 k-points) on 4 vCPUs (Intel Xeon).", "r²SCAN single point with band energies, 2 runs (6 atoms, 5×5×5 k-mesh): 25 s (bands at 3 k-points) and 84 s (bands at 80 k-points) on 4 vCPUs (Intel Xeon).", "r²SCAN+SOC single point with band energies (6 atoms, 75 k-points, with a search for the band edges over many further k-points): 2.7 min on 16 vCPUs (Intel Xeon).", "Together these used 53 vCPU-minutes."]}}